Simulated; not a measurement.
{"formula": "Y11Ni4Zn9", "space_group": "Cmmm", "property": "electric field gradients and quadrupole couplings", "method": {"name": "r²SCAN", "program": "our DFT code", "known_error": "In our tests on 74 crystals, 83 quadrupole couplings of various elements lay typically 10% from the measured ones, and within 25% four times in five, though small ones can be far off."}, "notes": ["The gradients are for atoms at rest. Vzz is the tensor's principal value of largest size. A coupling is the size of eQVzz/h, for the isotope's tabulated quadrupole moment Q (Stone, IAEA, INDC(NDS)-0833, 2021). A site's number counts its element's sites in the structure's order.", "The gradient at Ni is less sure than the known error says. In our repeats of gradients over 0.3 × 10²¹ V/m² that passed our other checks, our DFT code's and VASP's sizes differed by over a quarter at 17 of 48 sites of Ni and 12 of 44 of Ir, against 4% of all others."], "caution": "Some of these results are doubtful; see the notes after them.", "values": {"sites": {"Y1": {"Vzz_1e21_V_per_m2": 5.84, "asymmetry": 0.46}, "Y2": {"Vzz_1e21_V_per_m2": 2.83, "asymmetry": 0.93}, "Y3": {"Vzz_1e21_V_per_m2": 3.79, "asymmetry": 0.37}, "Y4": {"Vzz_1e21_V_per_m2": 2.76, "asymmetry": 0.68}, "Y5": {"Vzz_1e21_V_per_m2": 2.42, "asymmetry": 0.46}, "Ni": {"Vzz_1e21_V_per_m2": 7.3, "asymmetry": 0.59, "isotope": "61Ni", "quadrupole_coupling_size_MHz": 28.6, "highest_NQR_line_MHz": 15.1}, "Zn1": {"Vzz_1e21_V_per_m2": 3.97, "asymmetry": 0.04, "Vzz_axis": "along c", "isotope": "67Zn", "quadrupole_coupling_size_MHz": 11.7, "highest_NQR_line_MHz": 3.51}, "Zn2": {"Vzz_1e21_V_per_m2": 4.26, "asymmetry": 0.47, "Vzz_axis": "along c", "isotope": "67Zn", "quadrupole_coupling_size_MHz": 12.6, "highest_NQR_line_MHz": 3.63}, "Zn3": {"Vzz_1e21_V_per_m2": 3.13, "asymmetry": 0.57, "Vzz_axis": "along c", "isotope": "67Zn", "quadrupole_coupling_size_MHz": 9.24, "highest_NQR_line_MHz": 2.62}}}, "structure": {"cell": {"a": 13.82, "b": 20.715, "c": 3.506}, "sites": [["Y", "2a", 0, 0, 0], ["Y", "4g", 0.3041, 0, 0], ["Y", "4i", 0, 0.1687, 0], ["Y", "4i", 0, 0.3727, 0], ["Y", "8p", 0.2432, 0.1699, 0], ["Ni", "8q", 0.1525, 0.3991, 0.5], ["Zn", "2c", 0.5, 0, 0.5], ["Zn", "8q", 0.1005, 0.2683, 0.5], ["Zn", "8q", 0.148, 0.0693, 0.5]], "relaxed_in": "r²SCAN", "starting_structure": "a calculated one from the Alexandria database"}, "ground_state": {"method": "r²SCAN", "program": "our DFT code", "energy_above_hull_meV_per_atom": 15, "magnetic_order": "none"}, "notes_on_the_results": {"notes": ["At Y1, Y2, Y3, Y4, Y5 and Ni, a coarser mesh of k-points may change the gradient by up to a quarter, or by 0.04 × 10²¹ V/m² where it is small.", "Where the asymmetry is near 1, Vzz's sign and axis say little."]}, "run_times": {"this_property": ["Our DFT code, r²SCAN single point with electric field gradients, 2 runs (24 atoms): 30 s (168 k-points) and 60 s (360 k-points) on 16 vCPUs (AMD EPYC)."]}}